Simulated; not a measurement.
{"formula": "SrNi4P3", "space_group": "P4/mmm", "property": "orbital make-up of the electronic states", "method": {"name": "r²SCAN, with Löwdin's projections of the states", "program": "our DFT code", "known_error": "In our tests on 61 crystals, our DFT code and VASP agreed within 0.05 eV on a centre and 1 point on a share nine times in ten, but another choice of orbitals often changes a share by 10 to 60% of itself, and typically moves a centre by 0.1 eV, or by 0.3 for an early metal's d and 0.7 for a metal's p."}, "notes": ["Our DFT code projects the states on free atoms' orbitals, made orthogonal by Löwdin's method, and our own script averages over energy, so counts and shares are approximate.", "A shell's centre is the mean energy of the middle 80% of its filled states, over all its element's atoms, and its marks are the means around their 10% and 90% points. Its count includes its share of the bonds, so a formally empty shell has one too.", "Energies are from the Fermi level, and states are counted down to −12 eV, or −17 for P 3p. A shell may have gaps between its marks, so its centre is a mean and needn't be a level. Weight in a distant band can pull a mark far out, and the centre too.", "Densities of states are of both spins, and are converged to about 5%, except beside narrow peaks and in dips. Those at the Fermi level are averaged over about 0.1 eV, so beside a steep edge they take in its tail.", "The rest of the states lies in shells that aren't named, such as most elements' outer s, or in no orbital, as between the atoms. Most metals' empty p shells aren't projected on, so their neighbours' counts and shares take in part of that weight.", "The empty d shell of Sr is projected on for the shares, and not for the counts.", "The d shell of Sr is wide enough to take in part of the neighbours' states, so its weight at the Fermi level can be too high."], "structure": {"cell": {"a": 3.734, "c": 8.586}, "sites": [["Sr", "1a", 0, 0, 0], ["Ni", "4i", 0, 0.5, 0.3487], ["P", "1b", 0, 0, 0.5], ["P", "2h", 0.5, 0.5, 0.2096]], "relaxed_in": "r²SCAN", "starting_structure": "a calculated one from the Alexandria database"}, "values": {"filled_shells": {"Ni 3d": {"electrons_per_atom": 8.9, "centre_eV": -2.54, "lower_mark_eV": -4.7, "upper_mark_eV": -1.0}, "P 3p": {"electrons_per_atom": 4.0, "centre_eV": -4.51, "lower_mark_eV": -6.7, "upper_mark_eV": -1.0}}, "states_at_the_fermi_level_per_eV_per_atom": 0.6, "mean_states_per_eV_per_atom_in_ranges_from_the_fermi_level": {"−1.5 to 0 eV": 0.66, "−0.3 to 0 eV": 0.67, "0 to 0.3 eV": 0.6, "0 to 1.5 eV": 0.47}, "shares_at_the_fermi_level_percent": {"Ni 3d": 58, "P 3p": 29, "Sr 4d": 4, "the rest": 9}, "states_at_the_fermi_level_per_eV_per_atom_of_its_element": {"Sr 4d": 0.21, "Ni 3d": 0.69, "P 3p": 0.46}}, "ground_state": {"method": "r²SCAN", "program": "our DFT code", "energy_above_hull_meV_per_atom": 38, "magnetic_order": "none"}, "notes_on_the_results": {"notes": ["Within 1.5 eV of the Fermi level the density of states, per eV and atom and averaged over about 0.1 eV, is highest (0.92) at −0.40 eV. Within 1.5 eV of the Fermi level it is lowest (0.32) at the upper end of that range."]}, "run_times": {"this_property": ["Our DFT code, r²SCAN single point with density of states, 2 runs (8 atoms, 400 k-points, 2,592-point k-mesh for the density of states): 14 to 15 s each on 16 vCPUs (AMD EPYC).", "Of these, the runs added for the analysis of the shells (methods run: r²SCAN) used 4.0 vCPU-minutes.", "Of these, the runs added for the analysis of the Fermi level (methods run: r²SCAN) used 3.7 vCPU-minutes.", "A calculation may also rest on runs that weren't added for it."]}}